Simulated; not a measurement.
{"formula": "TiPt4", "space_group": "P4/mmm", "property": "relaxed structure and formation energy", "method": {"name": "r²SCAN", "program": "our DFT code", "known_error": "On alloys and other crystals with few anions or none in our tests, it missed measured formation enthalpies by 0.05 eV per atom and volumes by 1.5% on average. Its competing phases and elements may have used any of our builds. Put on one zero, their energies agreed within 0.13 meV per atom in nine of ten, but about one magnetic run in fifty ended in another state."}, "notes": ["A learned potential took the relaxation's first steps, and DFT finished it. No distortion of lower symmetry was looked for, except any that an order of spins or orbitals brings, so the crystal may be unstable against one.", "The values with spin–orbit coupling rest on a further run, with no atom moved. All the others leave it out. In our tests on six compounds, our DFT code and VASP differed by 0.01 eV per atom on average in the coupling's effect on the formation energy.", "The hull is built from a list of measured and predicted phases of these elements, in the same method. Most of those were relaxed by a learned potential and then loosely by DFT, which in a few left the potential's cell as it was.", "In our tests the cohesive energies of 22 transition metals missed by 0.4 eV per atom on average, and a compound carries its elements' errors in proportion.", "The states at the Fermi level are averaged over about 0.1 eV.", "A label such as Ti1 counts that element's sites, in the structure's order.", "The formation energy is relative to ω-Ti (lower in r²SCAN than its usual form) and fcc Pt.", "Our list of phases has no other structure of this formula, so none was compared."], "values": {"formation_energy_eV_per_atom": -0.762, "energy_above_hull_meV_per_atom": 3, "cohesive_energy_eV_per_atom": 6.24, "band_gap_eV": 0.0, "states_at_fermi_level_per_eV_per_atom": 0.45, "unenhanced_sommerfeld_coefficient_mJ_per_K2_per_mol_of_atoms": 1.07, "density_g_per_cm3": 18.2, "volume_Å3_per_atom": 15.11, "magnetic_order": "none", "formation_energy_with_spin_orbit_eV_per_atom": -0.74, "band_gap_with_spin_orbit_eV": 0.0, "states_at_fermi_level_with_spin_orbit_per_eV_per_atom": 0.46, "dimensions_of_bonding": 3, "is_polar": false, "nearest_neighbours_Å": {"Ti–Pt": 2.65, "Pt–Pt": 2.75}, "neighbours": {"Ti1 and Ti2": "12 Pt at 2.65 to 2.87 Å [cuboctahedron]", "Pt1 and Pt2": "12 Pt at 2.77 to 2.85 Å [cuboctahedron]", "Pt3, Pt4 and Pt5": "8 Pt at 2.75 to 2.77 Å and 4 Ti at 2.77 to 2.79 Å [cuboctahedron]", "Pt6": "2 Ti at 2.65 Å and 10 Pt (2 at 2.75, 4 at 2.77 and 4 at 2.85 Å) [cuboctahedron]", "Pt7": "4 Ti (2 at 2.74 and 2 at 2.87 Å) and 8 Pt (4 at 2.76 and 4 at 2.77 Å) [cuboctahedron]"}, "shortest_distances_of_other_pairs_Å": {"Ti–Ti": 3.92}, "lowest_mixture_of_other_formulas": [{"formula": "TiPt5", "space_group": "Cmmm", "share_of_atoms": 0.6, "formation_energy_eV_per_atom": -0.663, "structure_is_from": "Alexandria"}, {"formula": "TiPt3", "space_group": "P6_3/mmc", "share_of_atoms": 0.4, "formation_energy_eV_per_atom": -0.919, "structure_is_from": "the Materials Project"}], "energy_above_that_mixture_meV_per_atom": 3}, "structure": {"cell": {"a": 3.922, "c": 19.653}, "sites": [["Ti", "2g", 0, 0, 0.1958], ["Ti", "2g", 0, 0, 0.3993], ["Pt", "1a", 0, 0, 0], ["Pt", "1c", 0.5, 0.5, 0], ["Pt", "2e", 0, 0.5, 0.5], ["Pt", "2h", 0.5, 0.5, 0.203], ["Pt", "2h", 0.5, 0.5, 0.4009], ["Pt", "4i", 0, 0.5, 0.105], ["Pt", "4i", 0, 0.5, 0.3022]], "relaxed_in": "r²SCAN", "before_relaxation": {"source": "a guess, made by putting other elements into another crystal's structure, and relaxing or resizing it with learned potentials", "space_group": "P4/mmm", "cell": {"a": 3.922, "c": 19.664}, "sites": [["Ti", "2g", 0, 0, 0.1974], ["Ti", "2g", 0, 0, 0.3996], ["Pt", "1a", 0, 0, 0], ["Pt", "1c", 0.5, 0.5, 0], ["Pt", "2e", 0, 0.5, 0.5], ["Pt", "2h", 0.5, 0.5, 0.2034], ["Pt", "2h", 0.5, 0.5, 0.4011], ["Pt", "4i", 0, 0.5, 0.1048], ["Pt", "4i", 0, 0.5, 0.3025]]}}, "notes_on_the_results": {"notes": ["The relaxed crystal is itself among the listed phases, one built by analogy with a form of HfPt₄.", "No lower state came from starting with parallel spins."]}, "run_times": {"relaxation_and_ground_state": ["The learned potential PET-MAD, first guess at the structure, which DFT may not use (20 atoms): 12 s on 4 vCPUs (AMD EPYC).", "Our DFT code, r²SCAN single point, 2 runs (20 atoms): 11 s (128 k-points, light settings) and 14 s (32 k-points, spin-polarised) on 4 vCPUs (AMD EPYC).", "Our DFT code, r²SCAN single point, 3 runs (20 atoms): from 7 s (324 k-points) to 10 s (128 k-points, spin-polarised, light settings) on 16 vCPUs (AMD EPYC), summing to 24 s.", "Our DFT code, r²SCAN relaxation, 2 runs (20 atoms): 8 s (128 k-points, 5 steps) and 13 s (324 k-points, 4 steps) on 16 vCPUs (AMD EPYC).", "Our DFT code, r²SCAN single point with band energies (20 atoms, 144 k-points, bands at 96 k-points): 12 s on 16 vCPUs (AMD EPYC).", "Our DFT code, r²SCAN single point with density of states (20 atoms, 98 k-points, 784-point k-mesh for the density of states): 11 s on 16 vCPUs (AMD EPYC).", "Our DFT code, r²SCAN+SOC single point with density of states (20 atoms, 98 k-points, 784-point k-mesh for the density of states): 43 s on 16 vCPUs (AMD EPYC).", "Together these used 32 vCPU-minutes."]}}